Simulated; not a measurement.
{"formula": "C18H14O", "space_group": "P-1", "property": "relaxed structure and formation energy", "method": {"name": "r²SCAN+rVV10", "program": "dft", "known_error": "On molecular and organic crystals with hydrogen in our tests, none with a Hubbard U, it put 14 formation energies 0.1 eV per atom below their measured enthalpies, and made volumes 5% too small, on average. Its competing phases and elements may have used any of our builds. Put on one zero, their energies agreed within 0.13 meV per atom in nine of ten, but about one magnetic run in fifty ended in another state."}, "notes": ["The hull is built from a list of measured and predicted phases of these elements, in the same method. Most of those were relaxed by a learned potential and then loosely by DFT, which in a few left the potential's cell as it was.", "The formation energy leaves out zero-point energy, which matters with so much hydrogen.", "The cohesive energy is relative to free atoms, and not to free molecules.", "An organic compound can lie far above the hull and still keep, since its bonds change only over high barriers.", "The groups are judged by their atoms' distances, and leave out bonds to metals.", "A label such as C1 counts that element's sites, in the structure's order.", "The formation energy is relative to graphite, H₂ molecules and O₂ molecules.", "Our list of phases has no other structure of this formula, so none was compared.", "In a crystal of molecules, the gap in r²SCAN+rVV10 was typically 35 to 45% narrower than by G₀W₀ in our tests."], "structure": {"cell": {"a": 7.109, "b": 7.416, "c": 12.391, "alpha": 76.54, "beta": 89.5, "gamma": 68.77}, "sites": [["C", "2i", 0.148, 0.5021, 0.1815], ["C", "2i", 0.1603, 0.343, 0.1357], ["C", "2i", 0.163, 0.4798, 0.2964], ["C", "2i", 0.1887, 0.1576, 0.2049], ["C", "2i", 0.1927, 0.2935, 0.3655], ["C", "2i", 0.2061, 0.1354, 0.3193], ["C", "2i", 0.2198, 0.2263, 0.4909], ["C", "2i", 0.2515, 0.9516, 0.408], ["C", "2i", 0.2586, 0.0059, 0.5144], ["C", "2i", 0.2868, 0.0771, 0.7584], ["C", "2i", 0.2947, 0.0702, 0.8712], ["C", "2i", 0.2928, 0.8711, 0.6144], ["C", "2i", 0.2988, 0.9055, 0.725], ["C", "2i", 0.3104, 0.8966, 0.9506], ["C", "2i", 0.3198, 0.7297, 0.8057], ["C", "2i", 0.322, 0.726, 0.9181], ["C", "2i", 0.3264, 0.6534, 0.6277], ["C", "2i", 0.334, 0.5636, 0.7532], ["H", "2i", 0.0845, 0.3067, 0.5286], ["H", "2i", 0.1249, 0.647, 0.1267], ["H", "2i", 0.1475, 0.3653, 0.046], ["H", "2i", 0.1569, 0.6047, 0.3294], ["H", "2i", 0.1975, 0.0312, 0.1726], ["H", "2i", 0.207, 0.6383, 0.58], ["H", "2i", 0.2073, 0.5147, 0.7736], ["H", "2i", 0.2743, 0.2134, 0.6983], ["H", "2i", 0.2888, 0.2011, 0.8979], ["H", "2i", 0.3161, 0.8945, 0.0383], ["H", "2i", 0.3341, 0.5911, 0.9798], ["H", "2i", 0.3454, 0.2565, 0.5234], ["H", "2i", 0.4661, 0.5774, 0.5925], ["H", "2i", 0.4733, 0.4334, 0.7833], ["O", "2i", 0.2836, 0.7846, 0.3933]], "relaxed_in": "r²SCAN+rVV10", "before_relaxation": {"source": "a measured one from the Crystallography Open Database", "space_group": "P-1", "cell": {"a": 7.272, "b": 7.57, "c": 12.38, "alpha": 77.14, "beta": 89.26, "gamma": 69.13}, "sites": [["C", "2i", 0.1516, 0.4954, 0.1882], ["C", "2i", 0.1636, 0.3435, 0.1392], ["C", "2i", 0.167, 0.4693, 0.3032], ["C", "2i", 0.1923, 0.1606, 0.2045], ["C", "2i", 0.1967, 0.2856, 0.3692], ["C", "2i", 0.21, 0.1338, 0.3196], ["C", "2i", 0.2216, 0.2164, 0.4945], ["C", "2i", 0.2518, 0.9519, 0.4055], ["C", "2i", 0.2578, 0.0013, 0.5147], ["C", "2i", 0.2807, 0.0674, 0.7609], ["C", "2i", 0.2881, 0.0592, 0.874], ["C", "2i", 0.2896, 0.8687, 0.6125], ["C", "2i", 0.2948, 0.9007, 0.7252], ["C", "2i", 0.3068, 0.8875, 0.9513], ["C", "2i", 0.3171, 0.7273, 0.8037], ["C", "2i", 0.3204, 0.7221, 0.9165], ["C", "2i", 0.3235, 0.6554, 0.6236], ["C", "2i", 0.3322, 0.5655, 0.7488], ["H", "2i", 0.1012, 0.2848, 0.5287], ["H", "2i", 0.1323, 0.6199, 0.1422], ["H", "2i", 0.1521, 0.3655, 0.0606], ["H", "2i", 0.1576, 0.5744, 0.3358], ["H", "2i", 0.1998, 0.0561, 0.1718], ["H", "2i", 0.2142, 0.6415, 0.5837], ["H", "2i", 0.2213, 0.5197, 0.7665], ["H", "2i", 0.2662, 0.1849, 0.7084], ["H", "2i", 0.2804, 0.1714, 0.899], ["H", "2i", 0.3103, 0.8841, 0.0284], ["H", "2i", 0.3318, 0.6059, 0.9693], ["H", "2i", 0.3352, 0.2376, 0.525], ["H", "2i", 0.4488, 0.5902, 0.5923], ["H", "2i", 0.458, 0.4546, 0.7734], ["O", "2i", 0.2808, 0.7912, 0.3878]]}}, "values": {"formation_energy_eV_per_atom": -0.051, "energy_above_hull_meV_per_atom": 163, "cohesive_energy_eV_per_atom": 5.33, "band_gap_eV": 2.24, "gap_is_direct": false, "least_direct_gap_eV": 2.3, "density_g_per_cm3": 1.39, "volume_Å3_per_atom": 8.94, "magnetic_order": "none", "covalent_groups_of_non_metals_per_formula_unit": {"C18H14O": 1}, "dimensions_of_bonding": 0, "is_polar": false, "nearest_neighbours_Å": {"C–H": 1.08, "C–O": 1.23, "C–C": 1.36}, "neighbours": {"C1, C2, C3, C4, C10, C11, C14 and C16": "1 H at 1.08 to 1.09 Å and 2 C at 1.39 to 1.40 Å (C–C–C 118 to 122°)", "C5, C6, C12, C13 and C15": "3 C at 1.36 to 1.51 Å", "C7, C17 and C18": "2 H at 1.09 to 1.10 Å (105 to 107° apart) and 2 C at 1.49 to 1.54 Å (C–C–C 104 to 106°)", "C8": "1 O at 1.23 Å and 2 C at 1.47 Å", "C9": "3 C (1 at 1.36, 1 at 1.47 and 1 at 1.51 Å)", "H1, H2, H3, H4, H5, H6, H7, H8, H9, H10, H11, H12, H13 and H14": "1 C at 1.08 to 1.10 Å", "O": "1 C at 1.23 Å"}, "lowest_mixture_of_other_formulas": [{"formula": "CH4", "space_group": "I-43m", "share_of_atoms": 0.455, "formation_energy_eV_per_atom": -0.258, "structure_is_from": "the Materials Project"}, {"formula": "C", "share_of_atoms": 0.455}, {"formula": "H2O", "space_group": "R-3", "share_of_atoms": 0.091, "formation_energy_eV_per_atom": -1.067, "structure_is_from": "the Materials Project"}], "energy_above_that_mixture_meV_per_atom": 163}, "measured": ["Measured at 123 K: a = 7.272 Å, b = 7.570 Å, c = 12.380 Å, α = 77.14°, β = 89.26° and γ = 69.13° (Raston and Scott, Green Chemistry, 2000; COD 7203908). The relaxed volume is 4.7% smaller. In the measured cell, the relaxed fractional coordinates put every atom but H within 0.11 Å of its measured place, and every H within 0.26 Å. A measured place of H is often rough, above all where it was found with X-rays, which hardly see H and put it too near the atom that it is bonded to."], "notes_on_the_results": {"notes": ["DFT reaches this structure both by itself and after a learned potential has taken the relaxation's first steps. No distortion of lower symmetry was looked for, except any that an order of spins or orbitals brings, so the crystal may be unstable against one.", "The strongest bonds, judged by their lengths, form separate C₁₈H₁₄O groups, and the shortest contact between those is H–O at 2.14 Å. Between atoms other than H it is C–O at 3.16 Å.", "No moments survive from a start with parallel spins.", "The band gap is indirect, from Γ to the zone-boundary point k = (0.5, 0.5, 0). The least direct gap lies at Γ. Here k is in the reciprocal axes of the conventional cell."]}, "run_times": {"relaxation_and_ground_state": ["The learned potential PET-MAD, first guess at the structure, which DFT may not use (66 atoms): 73 s on 4 vCPUs (AMD EPYC).", "r²SCAN+rVV10 single point, 2 runs (66 atoms, 18 k-points, spin-polarised): 20 to 26 s each on 16 vCPUs (Intel Xeon).", "r²SCAN+rVV10 relaxation, 4 runs (66 atoms): from 15 s (18 k-points, 2 steps) to 51 s (80 k-points, 2 steps) on 16 vCPUs, summing to 2.2 min.", "r²SCAN+rVV10 single point with band energies, 2 runs (66 atoms, 18 k-points): 17 s (bands at 29 k-points) and 34 s (bands at 95 k-points) on 16 vCPUs (Intel Xeon).", "Together these used 66 vCPU-minutes."]}}